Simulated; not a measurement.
{"formula": "C11H13BrO", "space_group": "P2_1", "property": "refractive index and optical absorption", "method": {"name": "r²SCAN+rVV10 by independent particles, moved to HSE06's gap, without excitons, local fields, phonons or spin–orbit coupling", "program": "dft", "known_error": "In our tests on three crystals of molecules or rare-gas atoms the refractive index was 6 to 9% too high, partly because their relaxed cells are denser than the measured ones."}, "notes": ["Local fields, which are strong in a molecule or a molecular ion, would lower the index most along its bonds, and can halve the birefringence, though they hardly changed a carbonate's.", "The onsets rest on HSE06's gap, which is too narrow in such crystals, and leave out excitons, which lower a real edge and so take back much of that error, or reverse it. In our two tests, that gap lay 0.3 and 0.4 eV above the measured edge of absorption.", "Coordinates of k are in the reciprocal axes of the conventional cell.", "The remaining notes are on the crystal's structure and ground state.", "In a crystal of molecules, the gap in r²SCAN+rVV10 was typically 35 to 45% narrower than by G₀W₀ in our tests."], "structure": {"cell": {"a": 9.036, "b": 5.007, "c": 11.499, "beta": 106.26}, "sites": [["C", "2a", 0.0321, 0, 0.2568], ["C", "2a", 0.0385, 0.1307, 0.1515], ["C", "2a", 0.0865, 0.5823, 0.6802], ["C", "2a", 0.1338, 0.7897, 0.3004], ["C", "2a", 0.1407, 0.0511, 0.0876], ["C", "2a", 0.217, 0.3754, 0.7008], ["C", "2a", 0.2365, 0.8354, 0.1308], ["C", "2a", 0.2364, 0.7062, 0.2375], ["C", "2a", 0.3445, 0.4568, 0.6479], ["C", "2a", 0.3678, 0.3332, 0.5518], ["C", "2a", 0.4429, 0.6851, 0.7085], ["H", "2a", 0.0059, 0.45, 0.5131], ["H", "2a", 0.037, 0.7991, 0.8812], ["H", "2a", 0.1347, 0.7747, 0.7174], ["H", "2a", 0.1352, 0.6891, 0.3844], ["H", "2a", 0.1455, 0.1575, 0.0066], ["H", "2a", 0.1661, 0.1865, 0.6611], ["H", "2a", 0.2632, 0.3447, 0.7987], ["H", "2a", 0.2939, 0.1713, 0.5067], ["H", "2a", 0.3146, 0.5425, 0.2711], ["H", "2a", 0.3804, 0.8748, 0.6918], ["H", "2a", 0.4617, 0.3925, 0.5157], ["H", "2a", 0.4813, 0.6587, 0.8068], ["H", "2a", 0.4557, 0.2039, 0.3246], ["O", "2a", 0.0193, 0.6246, 0.5536], ["Br", "2a", 0.3717, 0.7098, 0.042]], "relaxed_in": "r²SCAN+rVV10", "starting_structure": "a measured one from the Crystallography Open Database"}, "values": {"refractive_index_at_long_wavelengths": 1.73, "electronic_permittivity": 3.01, "refractive_index_at_589_nm": 1.77, "refractive_index_at_589_nm_by_polarisation": {"at 46° from a": 1.66, "along b": 1.72, "at 30° from c": 1.92}, "birefringence_at_long_wavelengths": 0.24, "birefringence_at_589_nm": 0.269, "abbe_number": 28, "onset_of_direct_absorption_at_1_per_μm_eV": 5.03, "onset_above_band_gap_eV": 0.15, "onset_of_direct_absorption_at_10_per_μm_eV": 5.16, "direct_absorption_at_589_nm_per_μm": 0, "efficiency_of_an_ideal_solar_cell_0.5_μm_thick_by_direct_absorption_percent": 0.0}, "ground_state": {"method": "r²SCAN+rVV10", "program": "dft", "energy_above_hull_meV_per_atom": 168, "magnetic_order": "none"}, "notes_on_the_results": {"notes": ["Every transition is moved up by 0.83 eV, which makes the least direct gap 5.03 eV, as in HSE06. The band gap in HSE06 is 4.88 eV, and without phonons nothing is absorbed between the two.", "The transition across r²SCAN+rVV10's least direct gap, at the zone-boundary point k = (0, 0, 0.5), is weak: its Kane energy 2|p|²/m is 0.31 eV, as a mean over polarisations. The first transition at that point whose mean Kane energy is 1 eV or more lies 0.19 eV higher.", "Some polarisation reaches 1 per μm at 5.03 eV, and at 5.14 eV all of them do, a spread of 0.11 eV. The first polarisation lies along b and the last at 41° from c, 90° apart.", "Up to 12 eV, the mean ε₂, smoothed by 0.1 eV, has peaks of 4.9 at 6.1 eV, 0.85 at 7.4 eV and 2.2 at 9.4 eV.", "The remaining notes are on the crystal's structure and ground state.", "Its volume ends 6% smaller than in the measured structure from which it began. The calculation leaves out thermal and zero-point expansion."]}, "run_times": {"this_property": ["HSE06 single point with band energies (52 atoms, 12 k-points, bands at 9 k-points): 94 s on 16 vCPUs (Intel Xeon).", "r²SCAN+rVV10 single point with independent-particle optics (52 atoms, 36 k-points, 18-point k-mesh for the optics, 193 bands, k·p interpolation between the k-points): 33 s on 16 vCPUs (Intel Xeon).", "r²SCAN+rVV10 single point with independent-particle optics (52 atoms, 36 k-points, 1 k-point for the optics, 78 empty bands): 36 s on 16 vCPUs (Intel Xeon).", "Together these used 43 vCPU-minutes."]}}